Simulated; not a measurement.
{"formula": "LiTaO3", "space_group": "R3c", "property": "relaxed structure and ground state", "method": {"name": "rVV10", "program": "VASP 6.6.1", "in_general": "The crystal is relaxed with density functional theory in VASP, a plane-wave PAW code, using rVV10, a nonlocal van der Waals functional, with spin. DFT starts from a learned potential's guess (PET-MAD or PET-OMat) where that lies near the starting structure, and from the starting structure too where the guess goes far. A few collinear magnetic orders are tried wherever a moment survives, and the relaxation keeps the starting symmetry unless such an order lowers it. All this is at 0 K, for perfectly ordered crystals, without zero-point energy, spin–orbit coupling or a Hubbard U. VASP gives the energies, forces and stresses, and our own optimiser moves the atoms and the cell, with the stress corrected for the finite cutoff."}, "structure": {"cell": {"a": 5.187, "c": 13.96}, "sites": [["Li", "6a", 0, 0, 0], ["Ta", "6a", 0, 0, 0.2196], ["O", "18b", 0.0437, 0.3431, 0.2896]], "relaxed_in": "rVV10", "starting_structure": "a measured one from the Crystallography Open Database", "before_relaxation": {"space_group": "R3c", "cell": {"a": 5.154, "c": 13.783}, "sites": [["Li", "6a", 0, 0, 0], ["Ta", "6a", 0, 0, 0.2201], ["O", "18b", 0.0495, 0.3434, 0.289]]}}, "values": {"volume_Å3_per_atom": 10.84, "density_g_per_cm3": 7.22, "formation_energy_eV_per_atom": -2.906, "band_gap_eV": 3.71, "least_direct_gap_eV": 3.75, "magnetic_order": "none"}, "measured": ["Measured at 293 K: a = 5.154 Å and c = 13.783 Å (Hsu et al., Acta Crystallographica B, 1997; COD 2101846). The relaxed volume is 2.6% larger. In the measured cell, the relaxed fractional coordinates put every atom within 0.03 Å of its measured place."], "notes_on_the_results": {"notes": ["Relaxed LiTaO₃: space group R3c, 10 atoms in the primitive cell, 10.84 Å³ per atom, 7.22 g/cm³", "Neighbours: Li has 6 O (3 at 2.03 and 3 at 2.34 Å) [LiO₆ octahedron, uneven bonds, angles 72 to 111°]. Ta has 6 O (3 at 1.94 and 3 at 2.09 Å) [TaO₆ octahedron, angles 83 to 97°]. O has 2 Ta at 1.94 and 2.09 Å and 2 Li at 2.03 and 2.34 Å. The shortest Li–Ta distance is 3.07 Å, Li–Li 3.79 Å and Ta–Ta 3.79 Å.", "Formation energy: −2.906 eV per atom, from bcc Li (space group Im-3m), bcc Ta (space group Im-3m) and O₂ molecules.", "Magnetism: no moments survive from a start with parallel spins.", "Band gap (rVV10): 3.71 eV, indirect, from a point near k = (0, 0.04, 0.48) to Γ. At their nearest, the two edges' k-points lie 0.22 Å⁻¹ apart. The least direct gap is 3.75 eV, at Γ. Here k is in the reciprocal axes of the conventional cell."]}, "run_times": {"this_calculation": ["VASP, rVV10 single point, 2 runs (10 atoms): 43 s (50 k-points, spin-polarised, light settings) and 45 s (6×6×6 k-mesh) on 16 vCPUs (AMD EPYC).", "The learned potential PET-OMat, finite-difference Hessian to precondition DFT's relaxation (10 atoms): 9 s on 4 vCPUs (AMD EPYC).", "VASP, rVV10 relaxation (10 atoms, 50 k-points, 3 steps): 52 s on 16 vCPUs (AMD EPYC).", "VASP, rVV10 single point with band energies (10 atoms, 108 k-points, bands at 91 k-points): 75 s on 16 vCPUs (AMD EPYC).", "Together these used 58 vCPU-minutes."]}}